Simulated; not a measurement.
{"property": "binding energies and charge levels of a defect pair", "host": "4H-SiC", "formula": "SiC", "space_group": "P6_3mc", "defect": "Cl on a site of C next to Ti on a site of Si", "symbol": "Cl_C–Ti_Si", "method": "The defects' values and the gaps are calculated by DFT, and not measured. The main ones are the hybrid HSE06's, with r²SCAN's beside them where those were obtained. The program is the DFT code, a plane-wave PAW code, at 420 eV, with one mean-value k-point in each supercell. In every functional the cell is held at r²SCAN's lattice, and the host's sites and the distances between them are r²SCAN's. At each charge r²SCAN relaxed many starts in the small cell (sites, bonds made or broken, spins and random moves), and the best of those in the main cell. HSE06 then relaxed the best few at the charges that might be stable, with further starts where a carrier might settle on one atom. In the main cell the lowest states' energies add r²SCAN's change from that k-point to a 2×2×2 mesh. Charged cells have Kumagai and Oba's correction (Phys. Rev. B 89, 195205), by our own code, with the static permittivity. Band edges are the perfect crystal's in the same functional, a hybrid's from a coarse mesh plus r²SCAN's change to a fine one, and they aren't shifted to the measured gap. As a check of the size, r²SCAN's lowest structures were relaxed again in the large cell. There is no spin–orbit coupling, dispersion term or vibrational energy. Each run's spin is collinear and fixed. Open shells with no net spin were tried only on dangling bonds in a covalent crystal, or where some moments had turned over by themselves. Holes on separate anions were mostly tried only with parallel spins, so their net spin is undecided.", "known_error": "Against 60 measured levels of pairs, most of them in Si and none a deep one in an oxide, this method's HSE06 missed by 0.09 eV on average and by at most 0.42, so close levels or spins may be in the wrong order, and 14 of the 60 came out metastable or at or beyond a band's edge. Against 18 measured binding energies HSE06 missed by 0.21 eV on average and by at most 0.74, nearly always binding too strongly. Other functionals' values weren't checked against measurements. Levels in wide-gap oxides and nitrides are probably less sure, since they move with the share of exact exchange. The large cell moved about 95% of r²SCAN's levels and bindings by 0.09 eV or less, though it tends to move a layered host's further. Searching 61 defects again, with three times the random moves, found a lower state in HSE06 for 5 of them, by 0.2 to 0.5 eV, and at 7 of 183 stable charges.", "definitions": "The two parts are nearest neighbours of their kinds of site, and an interstitial lies beside its partner or on an atom beside it. A binding energy is the separate parts' energy less the pair's, so it's positive where they attract. At a fixed charge the parts share it in the cheapest way that their counted states allow, which may leave a hole (h⁺) or an electron (e⁻) to the crystal. At a given Fermi level each has its own stable charge, and electrons come and go at that level. A neutral defect is the lowest of its neutral state and its charged ones with their carriers given to the crystal, at the band's edge or self-trapped. Each charge has the lowest sites, shape and spin that were found for it, so a level may join states on unlike sites. Levels are thermodynamic. Stable charges, structures and unlabelled values are HSE06's. A level at or just beyond an edge is of a localised state, and may lie inside the real gap, above all where HSE06's is too narrow. Another functional's values are for the same charges, from its own valence band, and may lie outside its own gap. They're left out where no such state was obtained in it, or its lowest isn't counted. A state isn't counted if a carrier has over 30% of its weight spread on the far half of the atoms, so shallow, hydrogen-like levels are missing, and such a donor or acceptor shows as charged across the gap. Nor is one in which the host breaks down at an extreme charge, by joining its anions with more holes than the parts bring or by further atoms leaving their sites, though most that have a milder charge's shape do count, as do most pairs with v_O at +2. Such states weren't searched in full. A state's energy is its cell's less the perfect cell's, with its electrons exchanged at the valence band's top and no reservoir for its atoms. Its nearest atoms are in Å from its middle. An atom's moment is the spin in its share of the cell, which can be a neighbour's dangling bond's. A small v is a vacancy.", "notes_with_values_in_HSE06_unless_they_name_another_method": ["Some of these results are doubtful; see the notes after them."], "band_gap_eV": {"HSE06": 3.14, "r2SCAN": 2.6}, "binding_energies": {"at_fixed_charge": [{"reaction": "Cl_C(+3) + Ti_Si(0) → Cl_C–Ti_Si(+3)", "binding_eV": {"HSE06": 1.16, "r2SCAN": 1.18, "r2SCAN_in_the_large_cell": 1.2}}, {"reaction": "Cl_C(+2) + Ti_Si(0) → Cl_C–Ti_Si(+2)", "binding_eV": {"HSE06": 1.39, "r2SCAN": 1.2, "r2SCAN_in_the_large_cell": 1.22}}, {"reaction": "Cl_C(+1) + Ti_Si(0) → Cl_C–Ti_Si(+1)", "binding_eV": {"HSE06": 1.36, "r2SCAN": 1.21, "r2SCAN_in_the_large_cell": 1.23}}, {"reaction": "Cl_C(0) + Ti_Si(0) → Cl_C–Ti_Si(0)", "binding_eV": {"HSE06": 1.21, "r2SCAN": 1.01, "r2SCAN_in_the_large_cell": 1.02}}, {"reaction": "Cl_C(-1) + Ti_Si(0) → Cl_C–Ti_Si(-1)", "binding_eV": {"HSE06": 1.05, "r2SCAN": 0.86, "r2SCAN_in_the_large_cell": 0.89}}], "by_fermi_level_in_HSE06": [{"fermi_level": "the valence band's top", "reaction": "Cl_C(+3) + Ti_Si(0) → Cl_C–Ti_Si(+3)", "binding_eV": {"HSE06": 1.16}}, {"fermi_level": "mid-gap", "reaction": "Cl_C(+3) + Ti_Si(0) → Cl_C–Ti_Si(+3)", "binding_eV": {"HSE06": 1.16}}, {"fermi_level": "the conduction band's bottom", "reaction": "Cl_C(-1) + Ti_Si(-1) → Cl_C–Ti_Si(-1) + e⁻", "binding_eV": {"HSE06": 0.92}}], "between_neutral_defects_in_HSE06": {"binding_eV": {"HSE06": 1.21}, "with_their_carriers_in_the_crystal": []}, "further_apart_in_r2SCAN": {"charge": 3, "about": "Some pairings beyond nearest neighbours, on the nearest pair's kinds of site, each relaxed once at its spin, with no search. A negative energy means that it's bound more strongly.", "pairings": [{"sites_apart_Å": 3.15, "energy_above_the_nearest_pair_eV": {"r2SCAN": 0.97}}, {"sites_apart_Å": 3.61, "energy_above_the_nearest_pair_eV": {"r2SCAN": 1.14}}, {"sites_apart_Å": 4.4, "energy_above_the_nearest_pair_eV": {"r2SCAN": 1.21}}]}}, "stable_charges_in_HSE06": [3, 2, 1, 0, -1], "charge_transition_levels": [{"transition": "(+3/+2)", "above_valence_band_eV": {"HSE06": 1.59, "r2SCAN": 1.31, "r2SCAN_in_the_large_cell": 1.31}, "below_conduction_band_in_HSE06_eV": 1.55}, {"transition": "(+2/+1)", "above_valence_band_eV": {"HSE06": 2.22, "r2SCAN": 1.76, "r2SCAN_in_the_large_cell": 1.76}, "below_conduction_band_in_HSE06_eV": 0.92}, {"transition": "(+1/0)", "above_valence_band_eV": {"HSE06": 2.67, "r2SCAN": 2.24, "r2SCAN_in_the_large_cell": 2.22}, "below_conduction_band_in_HSE06_eV": 0.47}, {"transition": "(0/-1)", "above_valence_band_eV": {"HSE06": 2.97, "r2SCAN": 2.54, "r2SCAN_in_the_large_cell": 2.53}, "below_conduction_band_in_HSE06_eV": 0.17}], "parts_alone": {"Cl_C": {"stable_charges_in_HSE06": [3, 2, 1, 0, -1], "charge_transition_levels": [{"transition": "(+3/+2)", "above_valence_band_eV": {"HSE06": 1.83, "r2SCAN": 1.32, "r2SCAN_in_the_large_cell": 1.33}, "below_conduction_band_in_HSE06_eV": 1.31}, {"transition": "(+2/+1)", "above_valence_band_eV": {"HSE06": 2.19, "r2SCAN": 1.77, "r2SCAN_in_the_large_cell": 1.77}, "below_conduction_band_in_HSE06_eV": 0.95}, {"transition": "(+1/0)", "above_valence_band_eV": {"HSE06": 2.52, "r2SCAN": 2.04, "r2SCAN_in_the_large_cell": 2.02}, "below_conduction_band_in_HSE06_eV": 0.62}, {"transition": "(0/-1)", "above_valence_band_eV": {"HSE06": 2.81, "r2SCAN": 2.4, "r2SCAN_in_the_large_cell": 2.4}, "below_conduction_band_in_HSE06_eV": 0.33}]}, "Ti_Si": {"stable_charges_in_HSE06": [0, -1], "charge_transition_levels": [{"transition": "(0/-1)", "above_valence_band_eV": {"HSE06": 3.02, "r2SCAN": 2.75, "r2SCAN_in_the_large_cell": 2.72}, "below_conduction_band_in_HSE06_eV": 0.12}]}}, "states": [{"method": "HSE06, with r²SCAN's change to the finer mesh in its energy", "charge": 3, "stable_for_fermi_levels_eV": [0.0, 1.59], "net_spin_μB": 0, "structure": "One Cl lies on a 4-fold site of C, with 3 Si at 2.29 to 2.30 Å and 1 Ti at 2.54 Å. One Ti lies 0.83 Å from a 4-fold site of Si, with 4 C at 1.96 to 2.17 Å, 1 Cl at 2.54 Å and 3 Si at 2.58 Å. Those two atoms are 2.54 Å apart.", "energy_eV": {"HSE06": -2691.712}, "of_which_Kumagai_Oba_correction_eV": 1.809, "nearest_atoms": ["Cl 0.00 0.00 1.27", "Ti 0.00 0.00 -1.27", "C 0.00 -1.95 -1.11", "C -1.69 0.97 -1.11", "C 1.69 0.98 -1.11", "C 0.00 0.00 -3.44", "Si 0.00 2.11 2.17", "Si 1.83 -1.05 2.18", "Si -1.83 -1.06 2.17", "Si 0.00 -1.92 -3.00", "Si 1.66 0.96 -3.00", "Si -1.66 0.96 -3.00"]}, {"method": "HSE06, with r²SCAN's change to the finer mesh in its energy", "charge": 2, "stable_for_fermi_levels_eV": [1.59, 2.22], "net_spin_μB": 1, "structure": "One Cl lies on a 4-fold site of C, with 3 Si at 2.28 to 2.31 Å and 1 Ti at 2.42 Å. One Ti lies 0.69 Å from a 4-fold site of Si, with 4 C at 1.96 to 2.35 Å, 1 Cl at 2.42 Å and 1 Si at 2.62 Å. Those two atoms are 2.42 Å apart. Its largest moments, in μB, are 0.74 on Ti.", "energy_eV": {"HSE06": -2690.121}, "of_which_Kumagai_Oba_correction_eV": 0.899, "nearest_atoms": ["Cl 0.02 -0.01 1.21", "Ti -0.02 0.01 -1.21", "C -1.72 0.98 -1.21", "C 0.04 -2.02 -1.22", "C 1.78 0.97 -1.22", "Si 0.03 2.09 2.09", "Si -1.81 -1.08 2.09", "Si 1.87 -1.08 2.09", "C 0.04 -0.03 -3.56", "Si -1.61 0.92 -3.08"], "next_state_found": {"method": "HSE06", "higher_by_eV": {"HSE06": 0.37}, "net_spin_μB": 1, "structure": "One Cl lies on a 4-fold site of C, with 3 Si at 2.25 to 2.56 Å and 1 Ti at 2.53 Å. One Ti lies 0.82 Å from a 4-fold site of Si, with 4 C at 1.96 to 2.18 Å, 1 Cl at 2.53 Å and 3 Si at 2.59 Å. Those two atoms are 2.53 Å apart. Its largest moments, in μB, are 0.34 on Si."}}, {"method": "HSE06, with r²SCAN's change to the finer mesh in its energy", "charge": 1, "stable_for_fermi_levels_eV": [2.22, 2.67], "net_spin_μB": 2, "structure": "One Cl lies on a 4-fold site of C, with 3 Si at 2.23 to 2.57 Å and 1 Ti at 2.41 Å. One Ti lies 0.66 Å from a 4-fold site of Si, with 4 C at 1.96 to 2.38 Å, 1 Cl at 2.41 Å and 1 Si at 2.63 Å. Those two atoms are 2.41 Å apart. Its largest moments, in μB, are 0.76 on Ti and 0.36 on Si.", "energy_eV": {"HSE06": -2687.901}, "of_which_Kumagai_Oba_correction_eV": 0.299, "nearest_atoms": ["Cl 0.01 -0.01 1.20", "Ti -0.01 0.01 -1.20", "C -1.72 0.98 -1.24", "C 1.78 0.97 -1.24", "C 0.04 -2.02 -1.25", "Si 0.04 2.05 2.05", "Si -1.77 -1.07 2.05", "C 0.04 -0.03 -3.58", "Si 2.08 -1.21 2.15", "Si -1.60 0.91 -3.11"], "next_state_found": {"method": "HSE06, with r²SCAN's change to the finer mesh in its energy", "higher_by_eV": {"HSE06": 0.0}, "net_spin_μB": 0, "structure": "One Cl lies on a 4-fold site of C, with 3 Si at 2.23 to 2.57 Å and 1 Ti at 2.41 Å. One Ti lies 0.66 Å from a 4-fold site of Si, with 4 C at 1.96 to 2.38 Å, 1 Cl at 2.41 Å and 1 Si at 2.63 Å. Those two atoms are 2.41 Å apart. Its largest moments, in μB, are 0.75 on Ti and -0.36 on Si. With opposed moments it may be a broken-symmetry stand-in, in which case the true spin state and the gaps to other spins may differ."}}, {"method": "HSE06, with r²SCAN's change to the finer mesh in its energy", "charge": 0, "stable_for_fermi_levels_eV": [2.67, 2.97], "net_spin_μB": 1, "structure": "One Cl lies on a 4-fold site of C, with 3 Si at 2.23 to 2.70 Å and 1 Ti at 2.40 Å. One Ti lies 0.65 Å from a 4-fold site of Si, with 4 C at 1.96 to 2.40 Å, 1 Cl at 2.40 Å and 1 Si at 2.64 Å. Those two atoms are 2.40 Å apart. Of the host's other atoms, these have drawn together: Si–Si from 3.08 to 2.45 Å and Si–Si from 3.08 to 2.43 Å. Its largest moments, in μB, are 0.76 on Ti.", "energy_eV": {"HSE06": -2685.233}, "of_which_Kumagai_Oba_correction_eV": 0, "nearest_atoms": ["Cl 0.02 -0.01 1.20", "Ti -0.02 0.01 -1.20", "C -1.72 0.98 -1.26", "C 1.77 0.97 -1.26", "C 0.03 -2.02 -1.27", "Si -1.76 -1.06 2.03", "Si 0.03 2.05 2.04", "C 0.04 -0.03 -3.60", "Si 2.20 -1.27 2.17"], "next_state_found": {"method": "HSE06, with r²SCAN's change to the finer mesh in its energy", "higher_by_eV": {"HSE06": 0.02}, "net_spin_μB": 3, "structure": "One Cl lies on a 4-fold site of C, with 3 Si at 2.23 to 2.53 Å and 1 Ti at 2.35 Å. One Ti lies 0.59 Å from a 4-fold site of Si, with 4 C at 2.05 to 2.48 Å and 1 Cl at 2.35 Å. Those two atoms are 2.35 Å apart. Its largest moments, in μB, are 1.27 on Ti, 0.36 on Si and 0.12 on Cl."}}, {"method": "HSE06, with r²SCAN's change to the finer mesh in its energy", "charge": -1, "stable_for_fermi_levels_eV": [2.97, 3.14], "net_spin_μB": 2, "structure": "One Cl lies on a 4-fold site of C, with 3 Si at 2.21 to 2.68 Å and 1 Ti at 2.37 Å. One Ti lies 0.60 Å from a 4-fold site of Si, with 4 C at 2.05 to 2.47 Å and 1 Cl at 2.37 Å. Those two atoms are 2.37 Å apart. Of the host's other atoms, these have drawn together: Si–Si from 3.08 to 2.45 Å and Si–Si from 3.08 to 2.43 Å. Its largest moments, in μB, are 1.27 on Ti.", "energy_eV": {"HSE06": -2682.264}, "of_which_Kumagai_Oba_correction_eV": -0.004, "nearest_atoms": ["Cl 0.00 0.00 1.19", "Ti 0.00 0.00 -1.19", "C -0.01 -2.05 -1.30", "C -1.78 1.02 -1.30", "C 1.78 1.03 -1.30", "Si -1.78 -1.03 2.01", "Si 0.00 2.06 2.01", "C 0.00 0.00 -3.66", "Si 2.16 -1.25 2.15"], "next_state_found": {"method": "HSE06, with r²SCAN's change to the finer mesh in its energy", "higher_by_eV": {"HSE06": 0.1}, "net_spin_μB": 2, "structure": "One Ti lies 0.61 Å from a 4-fold site of Si, with 4 C at 2.05 to 2.47 Å and 1 Cl at 2.38 Å. One Cl lies on a 4-fold site of C, with 3 Si at 2.18 to 2.49 Å and 1 Ti at 2.38 Å. Those two atoms are 2.38 Å apart. Its largest moments, in μB, are 1.27 on Ti, 0.32 on Si and -0.30 on Si."}}, {"method": "HSE06, with r²SCAN's change to the finer mesh in its energy", "charge": -2, "stable_for_fermi_levels_eV": null, "net_spin_μB": 1, "structure": "One Cl lies on a 4-fold site of C, with 3 Si at 2.12 to 2.59 Å and 1 Ti at 2.27 Å. One Ti lies on a 4-fold site of Si, with 3 C at 1.98 to 2.13 Å and 1 Cl at 2.27 Å. Those two atoms are 2.27 Å apart. Of the host's other atoms, these have drawn together: Si–Si from 3.08 to 2.47 Å, Si–Si from 3.08 to 2.44 Å, Si–Si from 3.08 to 2.52 Å, Si–Si from 3.08 to 2.52 Å and Si–Si from 3.08 to 2.50 Å, and 1 more pairs. Its largest moments, in μB, are 0.84 on Ti.", "energy_eV": {"HSE06": -2679.074}, "of_which_Kumagai_Oba_correction_eV": 0.224}, {"method": "HSE06, with r²SCAN's change to the finer mesh in its energy", "charge": -3, "stable_for_fermi_levels_eV": null, "net_spin_μB": 2, "structure": "One Cl lies on a 4-fold site of C, with 3 Si at 2.10 to 2.61 Å and 1 Ti at 2.27 Å. One Ti lies on a 4-fold site of Si, with 3 C at 2.03 to 2.13 Å and 1 Cl at 2.27 Å. Those two atoms are 2.27 Å apart. Of the host's other atoms, these have drawn together: Si–Si from 3.08 to 2.49 Å, Si–Si from 3.08 to 2.46 Å, Si–Si from 3.08 to 2.52 Å, Si–Si from 3.08 to 2.52 Å and Si–Si from 3.08 to 2.51 Å, and 1 more pairs. Its largest moments, in μB, are 1.37 on Ti and 0.11 on Cl.", "energy_eV": {"HSE06": -2675.446}, "of_which_Kumagai_Oba_correction_eV": 0.819}], "search": {"charges_tried": [-3, -2, -1, 0, 1, 2, 3, 4, 5], "r2SCAN_relaxations_in_the_small_cell": 525, "r2SCAN_relaxations_in_the_main_cell": 61, "HSE06_relaxations": 35}, "host_crystal": {"lattice": "relaxed in r²SCAN", "primitive_cell_Å": ["3.0775 0.0000 0.0000", "-1.5388 2.6652 0.0000", "0.0000 0.0000 10.0765"], "atoms_Å": ["Si 0.0000 0.0000 10.0762", "Si 0.0000 0.0000 5.0380", "Si 0.0000 1.7768 2.5194", "Si 1.5388 0.8884 7.5577", "C 0.0000 0.0000 1.8885", "C 0.0000 0.0000 6.9268", "C 0.0000 1.7768 4.4143", "C 1.5388 0.8884 9.4526"], "static_permittivity_in_r2SCAN_xx_yy_zz": [9.7, 9.7, 10.4], "supercells": {"small": {"atoms": 96, "nearest_image_Å": 10.7}, "main": {"atoms": 160, "nearest_image_Å": 12.3, "matrix": [[0, 4, 0], [2, -1, -1], [-5, -2, 0]], "k_point": [0.188, 0.145, 0.25]}, "large": {"atoms": 320, "nearest_image_Å": 15.9}}}, "notes_on_the_results": {"notes_with_values_in_HSE06_unless_they_name_another_method": ["Cl_C–Ti_Si(+1) has another spin within 0.1 eV, so its spin is undecided.", "Cl_C–Ti_Si(0) has another spin within 0.1 eV, so its spin is undecided.", "Cl_C–Ti_Si(-1) has another spin within 0.1 eV, so its spin is undecided.", "Cl_C(+1) has another spin within 0.1 eV, so its spin is undecided."]}, "run_times": ["search of many r²SCAN relaxations, four at a time, in the small cell, 13 runs (96 atoms): 605 to 1,717 s each on 16 vCPUs (AMD EPYC).", "r²SCAN relaxation, in the main cell, 65 runs: 28 to 363 s each on 8 vCPUs (AMD EPYC, Intel Xeon).", "HSE06 band edges, in the primitive cell (8 atoms): 8 s on 32 vCPUs (AMD EPYC).", "r²SCAN band edges, in the primitive cell, 2 runs (8 atoms): 6 to 10 s each on 32 vCPUs (AMD EPYC).", "HSE06 relaxation, in the main cell, 36 runs: 5 to 18 s each on one H100.", "r²SCAN single point, in the main cell on 2×2×2 k-points, 37 runs: 31 to 204 s each on 16 vCPUs (AMD EPYC, Intel Xeon).", "r²SCAN single point, in the main cell, 13 runs: 22 to 65 s each on 8 vCPUs (AMD EPYC, Intel Xeon).", "r²SCAN relaxation, in the large cell: 31 s on 32 vCPUs (AMD EPYC).", "r²SCAN relaxation, in the large cell, 6 runs: 5 to 9 s each on one H100."]}